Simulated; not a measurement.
{"formula": "Pb2Ti3O8", "space_group": "C2/m", "property": "band gap under pressure", "method": {"name": "r²SCAN+rVV10, from cells of slightly less and more volume with the shape and atoms relaxed, at 0 K", "program": "dft", "known_error": "In our tests of r²SCAN on nine mostly stiff crystals without moments, the gap's dE/d ln V was on average 1.0 eV from the measured one and its dE/dP 7 meV per GPa, though a soft crystal's error per GPa can be many times that."}, "notes": ["Its molecules, chains or layers are only weakly bound to one another, so the modulus, and any slope per GPa, is rough.", "The slopes leave out spin–orbit coupling, which can change them.", "The remaining notes are on the crystal's structure and ground state.", "The gap in r²SCAN+rVV10 is typically 20 to 30% too narrow, by our tests."], "structure": {"cell": {"a": 12.214, "b": 5.999, "c": 5.133, "beta": 109.71}, "sites": [["Pb", "4i", 0.2933, 0, 0.8368], ["Ti", "2a", 0, 0, 0], ["Ti", "4h", 0, 0.2591, 0.5], ["O", "4i", 0.0874, 0, 0.3974], ["O", "4i", 0.4022, 0, 0.5365], ["O", "8j", 0.0905, 0.2273, 0.8908]], "relaxed_in": "r²SCAN+rVV10", "starting_structure": "a calculated one, made by putting other elements into a structure from the Materials Project or the Crystallography Open Database and relaxing it with the learned potential PET-OMat"}, "values": {"gap_slope_with_pressure_meV_per_GPa": -56.6, "gap_slope_with_log_volume_eV": 4.69, "least_direct_gap_slope_with_log_volume_eV": 4.45, "hydrostatic_bulk_modulus_GPa": 82.9}, "ground_state": {"method": "r²SCAN+rVV10", "program": "dft", "energy_above_hull_meV_per_atom": 39, "band_gap_eV": 1.89, "band_gap_with_spin_orbit_eV": 1.83, "magnetic_order": "none"}, "notes_on_the_results": {"notes": ["With 2% less and more volume (steps of 0.02 in ln V), and the shape and atoms relaxed, the pressure changes by +1.91 and −1.41 GPa, which is a bulk modulus of 82.9 GPa. Each 1% of volume changes a by 0.75%, b by 0.11% and c by 0.15%, and the angles too.", "The r²SCAN+rVV10 gap changes by −95 meV when squeezed and by +92 meV when stretched, so dE/d ln V is 4.69 eV and dE/dP is −56.6 meV per GPa.", "The least direct gap changes by −91 meV when squeezed and by +87 meV when stretched, so its dE/d ln V is 4.45 eV and its dE/dP is −53.7 meV per GPa."]}, "run_times": {"this_property": ["r²SCAN+rVV10 relaxation in a fixed cell, 9 runs (13 atoms, 240 k-points): from 9 s (1 step) to 25 s (5 steps) on 16 vCPUs (AMD EPYC), summing to 2.3 min.", "r²SCAN+rVV10 single point with band energies, 3 runs (13 atoms, bands at 64 k-points): from 5 s (48 k-points) to 7 s (60 k-points) on 16 vCPUs (AMD EPYC), summing to 18 s.", "Together these used 42 vCPU-minutes."]}}